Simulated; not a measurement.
{"formula": "V3C2", "space_group": "R-3c", "property": "surface energy and work function", "of": {"face": "(0 1 -1 2)", "termination": "V, with C at 0.50 Å beneath it as cut"}, "method": {"name": "r²SCAN on a slab", "program": "dft", "known_error": "In our r²SCAN tests, work functions were 0.2 eV too low on average and up to 0.7 (37 faces of 16 crystals), and five elements' mean surface energies within 21% of measurement; compounds' are untested."}, "notes": ["The surface stress is rough: in our test on one face of a metal, it went from 0.8 to 1.9 N/m with the mesh and the thickness.", "The cut breaks 50.9 V–V (2.81 to 2.98 Å) and 14.5 V–C (1.99 Å) bonds per nm², for the two new faces together.", "The slab is bare and stoichiometric. A learned potential (PET-OMat) chose its cut and starting positions, from which r²SCAN relaxed it. A reconstruction may have been missed, and no other thickness was tried."], "caution": "The crystal's structure or ground state is in some doubt; see the notes after the results.", "values": {"surface_energy_J_per_m2": 2.53, "work_function_eV": 3.81, "tensile_surface_stress_averaged_over_directions_N_per_m": 3.4, "outer_atoms_move_out_from_slab_middle_A": {"V": -0.2}}, "structure": {"cell": {"a": 5.06, "c": 13.755}, "sites": [["V", "18e", 0.321, 0, 0.25], ["C", "12c", 0, 0, 0.157]], "relaxed_in": "r²SCAN", "starting_structure": "a calculated one from the Alexandria database", "slab": {"atoms": 30, "thickness_A": 11.1, "surface_cell": {"a": 5.06, "b": 5.44, "gamma": 90.0}}}, "ground_state": {"method": "r²SCAN", "program": "dft", "energy_above_hull_meV_per_atom": 53, "magnetic_order": "none"}, "notes_on_the_results": {"notes": ["The remaining notes are on the crystal's structure and ground state.", "Another structure of this formula, one built by analogy with a form of Cr₃C₂, in space group Cmcm, lies 26 meV per atom below the crystal."]}, "run_times": {"this_property": ["The learned potential PET-OMat, first guess at the structure, which DFT may not use (10 atoms): 8 s on 4 vCPUs (Intel Xeon).", "The learned potential PET-OMat, screening and relaxations of candidate slabs, 3 runs (at most 112 atoms): from 56 s (1 face) to 3.3 min (13 faces) on 16 vCPUs (AMD EPYC), summing to 5.5 min.", "r²SCAN relaxation in a fixed cell, 4 runs (cell with vacuum): from 28 s (30 atoms, 64 k-points, 6 steps) to 88 s (80 atoms, 24 k-points, 6 steps) on 16 vCPUs, summing to 4.0 min.", "r²SCAN single point, 7 runs: from 10 s (30 atoms, 121 k-points, cell with vacuum) to 1.8 min (10 atoms, 1,980 k-points) on 16 vCPUs, summing to 5.2 min.", "Together these used 3.9 vCPU-hours.", "These runs were for 4 cuts of its faces together."]}}